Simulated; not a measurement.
{"formula": "WAlGe", "space_group": "I4mm", "property": "plasma frequency and Fermi velocity", "method": {"name": "r²SCAN", "program": "The DFT code and BoltzTraP2 26.3.1", "known_error": "In our tests on 28 metals, its plasma frequencies missed the measured ones by 13% in the median and were mostly too high, most of all in the magnets Fe and FeSn, at 1.7 and 2.6 times the measured."}, "notes": ["BoltzTraP2 interpolated the bands from 387 irreducible k-points. The sums over the Fermi surface are at 300 K, without spin–orbit coupling. The plasma frequency is Drude's, unscreened. All electrons are taken to have one mean free path λ, which isn't calculated. Correlations that make electrons heavier are left out."], "caution": "The crystal's structure or ground state is in some doubt; see the notes after the results.", "values": {"plasma_frequency_eV": 3.74, "rms_fermi_velocity_1e5_m_per_s": 4.16, "resistivity_times_mean_free_path_1e-16_ohm_m2": 15.7, "lowest_plasma_frequency_eV": 2.77, "highest_plasma_frequency_eV": 4.14, "resistivity_times_mean_free_path_along_best_axis_1e-16_ohm_m2": 12.9, "resistivity_times_mean_free_path_along_worst_axis_1e-16_ohm_m2": 27.3}, "structure": {"cell": {"a": 3.267, "c": 8.423}, "sites": [["W", "2a", 0, 0, 0], ["Al", "2a", 0, 0, 0.3271], ["Ge", "2a", 0, 0, 0.657]], "relaxed_in": "r²SCAN", "starting_structure": "a calculated one from the Alexandria database"}, "ground_state": {"method": "r²SCAN", "program": "dft", "energy_above_hull_meV_per_atom": 84, "magnetic_order": "none"}, "notes_on_the_results": {"notes": ["The plasma frequency is 4.14 eV in the ab plane and 2.77 along c, with a root mean square of 3.74. On their own k-mesh, these sums have 0.46 states per eV and atom at the Fermi level.", "The resistivity times λ is 12.9 × 10⁻¹⁶ Ω m² in the ab plane and 27.3 along c, with a harmonic mean of 15.7.", "The remaining notes are on the crystal's structure and ground state.", "Another structure of this formula, one built by analogy with a form of MoAlGe, in space group P3_212, lies 64 meV per atom below the crystal."]}, "run_times": {"this_property": ["r²SCAN single point with band energies, 3 runs (3 atoms, 972 k-points): from 15 s (bands at 153 k-points) to 23 s (bands at 320 k-points) on 4 vCPUs (Intel Xeon), summing to 59 s.", "BoltzTraP2, band interpolation and Boltzmann transport, 2 runs (3 atoms, 3 bands): 3 s (153 irreducible k-points) and 4 s (387 irreducible k-points) on 4 vCPUs (AMD EPYC).", "Together these used 4.4 vCPU-minutes."]}}